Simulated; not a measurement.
{"defect": "interstitial O", "place": "4.7 Å into the orthorhombic Hf₀.₅Zr₀.₅O₂ from interface 2, orthorhombic Hf₀.₅Zr₀.₅O₂(100) over amorphous Al₂O₃", "stack": "orthorhombic Hf₀.₅Zr₀.₅O₂(100) on amorphous Al₂O₃", "series": ["interstitial O in a stack of orthorhombic Hf₀.₅Zr₀.₅O₂(100) on amorphous Al₂O₃, by its depth at interface 1, orthorhombic Hf₀.₅Zr₀.₅O₂(100) under amorphous Al₂O₃"], "model": "The clean cell has 285 atoms and is 11.3 × 11.3 Å in the plane. It repeats 13 Å of orthorhombic Hf₀.₅Zr₀.₅O₂ and 11 Å of amorphous Al₂O₃, with no vacuum. The periodic stack has 13 Å of orthorhombic Hf₀.₅Zr₀.₅O₂(100), at its own lattice, and 11 Å of amorphous Al₂O₃, with two abrupt interfaces and no hydrogen. The crystal's longest axis is normal to the interfaces, so it is polarised along them, and not across them. The glass was melted and quenched between the crystal's faces, with springs to keep the crystal whole, on the learned potential NEP89, and then annealed on the learned potential PET-MAD, while a restraint kept the layers from polarising along the normal. This one was chosen from 8 that r²SCAN relaxed, by their energies, gaps, built-in fields and odd coordinations. It was made with Hf, of which Zr then replaced half, in an ordered pattern. r²SCAN aged it by keeping whichever of 322 local disturbances lowered it, and relaxed its atoms and its period. The disorder of so small a cell leaves a built-in field of about 0.3 V/nm in the orthorhombic Hf₀.₅Zr₀.₅O₂, in r²SCAN. It is one model of many possible local structures.", "method": "Plane-wave PAW DFT in our DFT code, with waves that fade out about a cutoff of 510 eV and end at 561, the one k-point (¼, ¼, ¼) and 0.01 eV of Gaussian smearing. The meta-GGA r²SCAN and the screened hybrid HSE06 each relaxed all the atoms, at a fixed lattice. The learned potential PET-MAD, which knows no charge, relaxed 74 starts near this site and proposed 32 forms. Rough neutral single points, and then the relaxed states' orbitals, suggested which charges could be stable with the Fermi level between about 0.0 and 5.8 eV on HSE06's scale below. No charge past ±4 was tried, nor past ±2 in a cell that differs from the clean one only by an O atom or an added H. r²SCAN relaxed the likeliest forms, and some that were built by rule, with the charge +1, 0, −1 or −2. In each charge that it held, it also relaxed any new form among the lowest two that another learned potential found from those forms and 32 or more distortions. That search had two rounds, whose starts and forms are counted together, repeats included. The second had more and other distortions, and handed up to twice as many forms to r²SCAN. HSE06 relaxed the lowest of them and further starts, with the charge +1, 0, −1 or −2. Each charge's lowest state was then solved again, in every functional, with a free spin and a search for lower electronic states. A charge counts only if it stays at the defect. Its periodic images are removed by this study's own solution of Komsa and Pasquarello's model, with a Gaussian charge and a fitted dipole between layers of calculated permittivity, lined up at the far atoms. As a check, HSE06 relaxed each state again in a cell of twice the area, without that search. A layer's band edges are calculated apart, in the same functional on a k-mesh, and lined up by the potential at its inner atoms. They are the bulk material's, and lack a thin layer's confinement, though a monolayer's are those of the lone sheet. A crystal's have r²SCAN's shift from spin–orbit coupling, which nothing else has, and a glass's lie in the tails of its bands. No energy has vibrations or temperature.", "known_errors": "Against 10 measured levels of dangling bonds at Si and SiC under SiO₂, HSE06 was 0.58 eV off on average (28% of the gap). That failed our check, as it did no better between like cases than predicting no change. On Si its +1/0 levels were on average 0.31 eV too low (28%), and its 0/−1 levels 0.13 eV too high (12%). On SiC those of a C adatom over a second-layer C, which may not be the measured centre, were 2.01 eV too high (62%). Against 46 measured levels of main-group defects in bulk crystals, placed in the middle of such stacks' channels, HSE06 gave a value for 43, and was 0.13 eV off on average (7% of the gap). That missed our marks, but beat predicting no change between like cases. Against 24 measured levels of transition metals placed likewise, HSE06 was 0.18 eV off on average (13% of the gap). That passed our check. Against 9 measured levels in insulators, which are less surely assigned, HSE06 gave a value for 7, and was 0.54 eV off on average (8% of the insulator's calculated gap), mostly too low. That missed our marks, but beat predicting no change between like cases. Against 36 measured valence offsets at insulators, HSE06 was 0.73 eV off on average (36% of their size), mostly too low. That missed our marks, but beat predicting no change between like cases. HSE06's isotropic hyperfine couplings were a median of 22% from 9 measured ones. That missed our marks, but beat predicting no change between like cases. A 4×4 k-mesh moved r²SCAN's formation energies of seven defects by up to 0.03 eV (about 1%) in a stack on Si that is 12 Å wide, and a Si vacancy's by 0.18 eV (about 5%) in one of 11 Å. The search for forms had one round unless the method says two, and it can miss a lower one, above all in a glass. After one round, a harder search put some charge over 0.1 eV lower in r²SCAN in 18 of 70 random defects, by 0.55 eV on average (19% of those formation energies) and up to 1.3. After two, a third round did so in 8 of 50 others, by 0.47 eV on average (23% of those formation energies) and up to 1.0. A state with fewer than two unpaired electrons had our DFT code's light search for lower electronic states, and its standard one lowered none of 180 such states. In 139 defects, VASP's r²SCAN levels on the same structures differed by 0.02 eV on average (0.8% of the first layer's HSE06 gap).", "notes": ["In HSE06's charge 0 the added atom has displaced one of the stack's own, which leaves O84 as the interstitial. ", "In HSE06's charge −1 and −2 the added atom has pushed one of the stack's own over 2 Å away. The place given is the added atom's, and the trap may lie several Å from it.", "In charge −1 it lies 5.3 Å into the orthorhombic Hf₀.₅Zr₀.₅O₂ from interface 1, orthorhombic Hf₀.₅Zr₀.₅O₂(100) under amorphous Al₂O₃.", "In charge −2 it lies 5.2 Å into the orthorhombic Hf₀.₅Zr₀.₅O₂ from interface 1, orthorhombic Hf₀.₅Zr₀.₅O₂(100) under amorphous Al₂O₃.", "In HSE06 the valence band of amorphous Al₂O₃ reaches into the gap of orthorhombic Hf₀.₅Zr₀.₅O₂, to 0.21 eV, so a level or a Fermi level under that lies in that band."], "conventions": "Edges, levels and orbitals count from each functional's own valence edge of orthorhombic Hf₀.₅Zr₀.₅O₂, where that layer comes nearest to the defect. A formation energy has the Fermi level there, and exchanges atoms with O₂ molecules. Atoms keep their numbers in the clean stack. The near atoms' places count from the defect's centre, with z across the layers. Each is at its periodic image nearest that, so a bond may cross the cell's edge. An IAO charge is an atom's charge in our DFT code's intrinsic atomic orbitals. A distortion includes any shift of whole layers against each other, which so small a cell can exaggerate.", "band_edges_eV": {"HSE06": {"orthorhombic Hf₀.₅Zr₀.₅O₂": {"valence": 0.0, "conduction": 5.57}, "amorphous Al₂O₃": {"valence": 0.21, "conduction": 5.65}}, "HISS": {"orthorhombic Hf₀.₅Zr₀.₅O₂": {"valence": 0.0, "conduction": 6.44}, "amorphous Al₂O₃": {"valence": 0.2, "conduction": 6.71}}, "TASK": {"orthorhombic Hf₀.₅Zr₀.₅O₂": {"valence": 0.0, "conduction": 5.2}, "amorphous Al₂O₃": {"valence": 0.31, "conduction": 6.43}}, "r²SCAN": {"orthorhombic Hf₀.₅Zr₀.₅O₂": {"valence": 0.0, "conduction": 4.45}, "amorphous Al₂O₃": {"valence": 0.29, "conduction": 4.66}}, "G₀W₀ from HSE06, in the bulk crystal, on HSE06's scale, with no like correction to the defect's levels": {"known_error": "G₀W₀'s edges aren't shown to be better than the hybrids'. It has no vertex terms or vibrations, its gap of Si is 1.41 eV, or 26% over the 1.12 measured at room temperature, and a start from r²SCAN made seven crystals' gaps 6 to 15% narrower.", "orthorhombic Hf₀.₅Zr₀.₅O₂": {"valence": -0.77, "conduction": 5.62}}}, "lowest held charges as the Fermi level rises through the gap of orthorhombic Hf₀.₅Zr₀.₅O₂": {"HSE06": ["0", "−2"], "HISS": ["0", "−2"], "TASK": ["0", "−2"], "r²SCAN": ["0", "−2"]}, "charge_transition_levels": [{"charges": "0/−1", "eV": {"HSE06": 2.84, "HISS": 3.49, "TASK": 1.99, "r²SCAN": 1.84}, "against orthorhombic Hf₀.₅Zr₀.₅O₂": {"in the gap": ["HSE06", "HISS", "TASK", "r²SCAN"]}, "in_HSE06": {"both_charges_can_be_the_lowest": false, "mass_weighted_distortion_angstrom_root_u": 13.7, "note": "The two charges differ in their bonds, so the distortion and any relaxation energy include that rebonding, which may have a barrier.", "from the edges of orthorhombic Hf₀.₅Zr₀.₅O₂, eV": {"over_valence": 2.84, "under_conduction": 2.73}, "from the edges of amorphous Al₂O₃, eV": {"over_valence": 2.63, "under_conduction": 2.81}, "eV in a cell of twice the area": 2.82}}, {"charges": "0/−2", "eV": {"HSE06": 2.31, "HISS": 2.88, "TASK": 1.56, "r²SCAN": 1.48}, "against orthorhombic Hf₀.₅Zr₀.₅O₂": {"in the gap": ["HSE06", "HISS", "TASK", "r²SCAN"]}, "in_HSE06": {"both_charges_can_be_the_lowest": true, "mass_weighted_distortion_angstrom_root_u": 14.4, "note": "The two charges differ in their bonds, so the distortion and any relaxation energy include that rebonding, which may have a barrier.", "from the edges of orthorhombic Hf₀.₅Zr₀.₅O₂, eV": {"over_valence": 2.31, "under_conduction": 3.26}, "from the edges of amorphous Al₂O₃, eV": {"over_valence": 2.1, "under_conduction": 3.34}, "eV in a cell of twice the area": 2.28}}, {"charges": "−1/−2", "eV": {"HSE06": 1.78, "HISS": 2.27, "TASK": 1.12, "r²SCAN": 1.12}, "against orthorhombic Hf₀.₅Zr₀.₅O₂": {"in the gap": ["HSE06", "HISS", "TASK", "r²SCAN"]}, "in_HSE06": {"both_charges_can_be_the_lowest": false, "mass_weighted_distortion_angstrom_root_u": 3.0, "from the edges of orthorhombic Hf₀.₅Zr₀.₅O₂, eV": {"over_valence": 1.78, "under_conduction": 3.78}, "from the edges of amorphous Al₂O₃, eV": {"over_valence": 1.57, "under_conduction": 3.87}, "at the fixed atoms of charge −1": {"vertical_level_eV": 3.66, "relaxation_energy_eV": 1.88}, "at the fixed atoms of charge −2": {"vertical_level_eV": 0.39, "relaxation_energy_eV": 1.39}, "eV in a cell of twice the area": 1.73}}], "U = E(q+1) + E(q−1) − 2E(q), in eV, by q": {"−1": {"HSE06": -1.06, "HISS": -1.22, "TASK": -0.87, "r²SCAN": -0.71}}, "charge_states": [{"charge": "0", "formation_energy_eV": {"HSE06": 1.64, "HISS": 1.63, "r²SCAN": 1.47}, "in_HSE06": {"net_spin_moment_mu_B": 0, "atoms": [{"atom": "O286", "bonds_angstrom": {"Zr23": 2.027, "Hf27": 2.114, "Zr32": 2.186}, "bond_angles_degrees": [107.2, 123.0, 128.8], "iao_charge": -0.79}, {"atom": "Hf18", "bonds_angstrom": {"O91": 2.048, "O78": 2.064, "O103": 2.088, "O60": 2.115, "O117": 2.147, "O53": 2.203, "O67": 2.26}, "iao_charge": 1.52, "iao_charge_in_the_clean_stack": 1.54}, {"atom": "O84", "bonds_angstrom": {"O60": 1.416, "Zr12": 2.08, "Zr23": 2.096, "Hf19": 2.777}, "bond_angles_degrees": [76.0, 88.2, 99.8, 102.9, 144.0, 166.3], "iao_charge": -0.39, "iao_charge_in_the_clean_stack": -0.79}, {"atom": "Zr32", "bonds_angstrom": {"O99": 2.03, "O108": 2.094, "O79": 2.13, "O85": 2.146, "O286": 2.186, "O120": 2.226, "O69": 2.23}, "iao_charge": 1.6, "iao_charge_in_the_clean_stack": 1.6}, {"atom": "O60", "bonds_angstrom": {"O84": 1.416, "Hf18": 2.115, "Zr12": 2.214, "Hf27": 2.613}, "bond_angles_degrees": [65.7, 105.4, 106.2, 114.3, 122.2, 140.5], "iao_charge": -0.41, "iao_charge_in_the_clean_stack": -0.79}], "new_bonds_angstrom": {"Zr12–O60": 2.21, "Hf18–O60": 2.12, "Hf19–O84": 2.78, "Zr23–O286": 2.03, "Hf27–O286": 2.11, "Zr32–O286": 2.19, "O60–O84": 1.42}, "broken_bonds_angstrom": {"Hf18–O84": 2.99, "Zr32–O60": 4.77}, "largest_move_of_a_host_atom_angstrom": {"within 5 Å": 2.7, "beyond": 0.08}, "included_correction_for_periodic_images_eV": 0.0, "near_atoms_angstrom": {"O286": [0.0, 0.0, 0.0], "Zr23": [-1.91, 0.07, -0.68], "Hf27": [1.66, 1.17, -0.58], "Zr32": [0.58, -1.09, 1.8], "O79": [2.37, -0.57, 0.78], "O60": [0.02, 0.73, -2.57], "O99": [-0.67, 0.29, 2.61], "O84": [-0.97, -0.28, -2.52], "O82": [1.1, 2.26, 1.21], "O85": [-1.15, -2.25, 1.3], "O62": [2.14, -0.47, -1.82], "O80": [-2.18, 1.7, 0.82], "O56": [-1.9, -2.09, -1.24], "O69": [1.21, -2.83, 0.56], "O53": [0.65, 2.75, -1.44], "Hf38": [-0.66, 2.33, 2.19], "O63": [-3.36, -0.59, 0.56], "O67": [-2.34, 1.85, -1.82], "Zr12": [0.65, -1.21, -3.42], "O120": [2.02, -0.36, 3.34], "Hf18": [-0.7, 2.62, -3.18], "O108": [0.98, -2.65, 3.14], "Hf19": [-2.95, -2.14, -3.07], "O78": [-1.38, 4.24, -2.09], "O91": [1.06, 2.43, -4.21], "O103": [-2.12, 1.79, -4.46], "O117": [-0.96, 4.05, -4.76]}}, "change of HSE06's formation energy in a cell of twice the area, eV": -0.02, "higher_forms_without_the_electronic_search": {"HSE06": [{"eV_higher": 0.03, "net_spin_moment_mu_B": 0, "new_bonds_angstrom": {"Zr12–O60": 2.06, "Hf18–O60": 2.07, "Zr23–O286": 2.05, "Zr24–O56": 2.8, "Hf27–O286": 2.07, "Hf28–O84": 2.19, "Zr32–O286": 2.17, "O56–O84": 1.42}, "broken_bonds_angstrom": {"Hf18–O84": 4.45, "Zr23–O56": 2.99, "Hf27–O60": 3.11, "Zr32–O60": 4.71}}], "r²SCAN": [{"eV_higher": 0.14, "net_spin_moment_mu_B": 0, "new_bonds_angstrom": {"Zr23–O286": 2.09, "Hf28–O286": 2.73, "Zr32–O286": 2.14, "Hf38–O60": 2.68, "O60–O286": 1.45}}, {"eV_higher": 0.64, "net_spin_moment_mu_B": 0, "new_bonds_angstrom": {"Zr23–O286": 2.12, "Hf38–O286": 2.12, "O80–O286": 1.45}, "broken_bonds_angstrom": {"Zr23–O80": 3.1}}]}}, {"charge": "−1", "formation_energy_eV": {"HSE06": 4.48, "HISS": 5.12, "r²SCAN": 3.3}, "in_HSE06": {"net_spin_moment_mu_B": 1, "atoms": [{"atom": "O286", "bonds_angstrom": {"Zr22": 2.146, "Hf38": 2.197, "Zr33": 2.204, "Hf29": 2.217}, "bond_angles_degrees": [96.1, 101.2, 104.4, 106.6, 109.0, 133.4], "iao_charge": -0.8}, {"atom": "O55", "bonds_angstrom": {"Hf28": 2.084, "Zr24": 2.102, "Hf39": 2.37}, "bond_angles_degrees": [108.4, 117.5, 134.0], "iao_charge": -0.57, "iao_charge_in_the_clean_stack": -0.8}, {"atom": "O70", "bonds_angstrom": {"Zr24": 2.074, "Zr33": 2.099, "Hf29": 2.371}, "bond_angles_degrees": [94.5, 104.6, 134.3], "iao_charge": -0.64, "iao_charge_in_the_clean_stack": -0.8}, {"atom": "Zr22", "bonds_angstrom": {"O57": 2.035, "O61": 2.125, "O53": 2.129, "O286": 2.146, "O83": 2.168, "O78": 2.245, "O76": 2.341}, "iao_charge": 1.62, "iao_charge_in_the_clean_stack": 1.61}, {"atom": "Zr33", "bonds_angstrom": {"O96": 2.022, "O70": 2.099, "O76": 2.117, "O107": 2.122, "O286": 2.204, "O90": 2.209, "O114": 2.312}, "iao_charge": 1.59, "iao_charge_in_the_clean_stack": 1.61}, {"atom": "Hf38", "bonds_angstrom": {"O82": 2.03, "O99": 2.059, "O80": 2.151, "O130": 2.163, "O107": 2.192, "O286": 2.197, "O115": 2.322}, "iao_charge": 1.56, "iao_charge_in_the_clean_stack": 1.57}], "new_bonds_angstrom": {"Zr12–O56": 2.67, "Zr22–O286": 2.15, "Zr24–O70": 2.07, "Hf29–O286": 2.22, "Zr33–O286": 2.2, "Hf38–O286": 2.2, "Hf39–O55": 2.37}, "broken_bonds_angstrom": {"Zr22–O70": 3.11, "Zr33–O55": 3.06, "Hf38–O70": 4.52}, "largest_move_of_a_host_atom_angstrom": {"within 5 Å": 2.42, "beyond": 0.34}, "hirshfeld_spins": {"O55": 0.51, "O70": 0.37}, "hyperfine_couplings_MHz": [{"atom": "O55", "isotope": "O-17", "isotropic": -66.7, "principal_values": [-247.7, 23.2, 24.5]}, {"atom": "O70", "isotope": "O-17", "isotropic": -90.2, "principal_values": [-222.1, -24.3, -24.0]}, {"atom": "O56", "isotope": "O-17", "isotropic": -4.5, "principal_values": [-12.0, -0.8, -0.7]}, {"atom": "O90", "isotope": "O-17", "isotropic": -3.4, "principal_values": [-10.9, 0.3, 0.5]}], "localised_orbitals": [{"eV": 3.43, "spin": "down", "filling": 0.0, "share_on_the_near_atoms": 0.42, "largest_shares": {"O55": 0.44, "O70": 0.32}}], "included_correction_for_periodic_images_eV": 0.04, "near_atoms_angstrom": {"O60": [0.07, 0.1, 0.04], "Zr23": [-1.79, 0.21, -0.82], "Zr32": [0.65, -1.02, 1.8], "Hf27": [1.74, 1.23, -0.52], "O79": [2.45, -0.52, 0.77], "O84": [-0.53, 0.51, -2.52], "O85": [-1.01, -2.11, 1.29], "O99": [-0.61, 0.32, 2.64], "O56": [-1.44, -1.75, -1.55], "O62": [2.06, -0.38, -1.83], "O80": [-2.12, 1.71, 0.78], "O82": [1.19, 2.25, 1.28], "O53": [0.62, 2.7, -1.42], "O69": [1.29, -2.8, 0.54], "Hf38": [-0.62, 2.33, 2.19], "Hf28": [-0.47, -3.24, -0.49], "O63": [-3.27, -0.6, 0.44], "O286": [-0.87, 3.89, 0.67], "Hf39": [-2.89, -2.28, 2.01], "O55": [-2.48, -3.48, 0.01], "Hf29": [-2.77, 3.54, -0.42], "O115": [-2.5, 1.81, 3.45], "O130": [0.77, 2.67, 3.81], "Zr22": [0.44, 4.73, -0.81], "O78": [-1.33, 4.21, -2.09], "O76": [0.01, -4.99, 0.83], "O57": [2.25, 4.64, 0.11], "O61": [-0.23, -4.86, -1.84], "O107": [-1.27, 4.08, 3.35], "O90": [-3.35, 4.27, 1.47], "O83": [1.66, 4.91, -2.59], "O96": [-2.86, -4.33, 2.63], "O70": [-2.41, -5.5, -0.06], "O114": [-0.29, -4.89, 3.52], "Zr33": [-1.61, 5.57, 1.88], "Zr24": [-4.08, -4.54, -0.84]}}, "change of HSE06's formation energy in a cell of twice the area, eV": -0.04, "higher_forms_without_the_electronic_search": {"HSE06": [{"eV_higher": 0.05, "net_spin_moment_mu_B": 1, "new_bonds_angstrom": {"Zr22–O286": 2.37, "Zr31–O286": 2.11, "Zr32–O82": 2.38, "Hf38–O286": 2.12}, "broken_bonds_angstrom": {"Zr31–O82": 2.95, "Hf38–O70": 2.83}}], "r²SCAN": [{"eV_higher": 0.06, "net_spin_moment_mu_B": 1, "new_bonds_angstrom": {"Zr22–O286": 2.36, "Zr31–O286": 2.11, "Zr32–O82": 2.37, "Hf38–O286": 2.11}, "broken_bonds_angstrom": {"Zr31–O82": 2.96}}, {"eV_higher": 0.15, "net_spin_moment_mu_B": 1, "new_bonds_angstrom": {"Zr23–O286": 2.13, "Hf27–O286": 2.06, "Hf28–O60": 2.34, "Hf38–O286": 2.34}, "broken_bonds_angstrom": {"Hf27–O60": 3.06}}, {"eV_higher": 0.25, "net_spin_moment_mu_B": 1, "new_bonds_angstrom": {"Zr22–O286": 2.07, "Hf29–O286": 2.02, "Zr33–O286": 2.09}, "broken_bonds_angstrom": {"Hf29–O70": 3.38}}]}}, {"charge": "−2", "formation_energy_eV": {"HSE06": 6.26, "HISS": 7.39, "r²SCAN": 4.42}, "in_HSE06": {"net_spin_moment_mu_B": 0, "atoms": [{"atom": "O286", "bonds_angstrom": {"Hf38": 2.135, "Zr22": 2.143, "Zr33": 2.205, "Hf29": 2.274}, "bond_angles_degrees": [90.9, 101.7, 103.0, 104.3, 109.5, 137.8], "iao_charge": -0.8}, {"atom": "Zr22", "bonds_angstrom": {"O57": 2.044, "O61": 2.125, "O53": 2.14, "O286": 2.143, "O83": 2.182, "O78": 2.236, "O76": 2.325}, "iao_charge": 1.61, "iao_charge_in_the_clean_stack": 1.61}, {"atom": "O70", "bonds_angstrom": {"Zr33": 2.067, "Zr24": 2.085, "Hf29": 2.124}, "bond_angles_degrees": [99.3, 109.4, 124.3], "iao_charge": -0.76, "iao_charge_in_the_clean_stack": -0.8}, {"atom": "Zr33", "bonds_angstrom": {"O96": 2.029, "O70": 2.067, "O76": 2.111, "O107": 2.15, "O90": 2.189, "O286": 2.205, "O114": 2.393}, "iao_charge": 1.59, "iao_charge_in_the_clean_stack": 1.61}, {"atom": "O55", "bonds_angstrom": {"Hf28": 2.039, "Zr24": 2.053, "Hf39": 2.19}, "bond_angles_degrees": [110.8, 121.3, 127.1], "iao_charge": -0.76, "iao_charge_in_the_clean_stack": -0.8}, {"atom": "Hf38", "bonds_angstrom": {"O82": 2.04, "O99": 2.062, "O286": 2.135, "O80": 2.158, "O130": 2.161, "O107": 2.205, "O115": 2.325}, "iao_charge": 1.55, "iao_charge_in_the_clean_stack": 1.57}], "new_bonds_angstrom": {"Zr12–O56": 2.52, "Zr22–O286": 2.14, "Zr24–O70": 2.09, "Hf29–O286": 2.27, "Zr33–O286": 2.2, "Hf38–O286": 2.13, "Hf39–O55": 2.19}, "broken_bonds_angstrom": {"Zr22–O70": 2.94, "Zr33–O55": 3.12, "Hf38–O70": 4.37}, "largest_move_of_a_host_atom_angstrom": {"within 5 Å": 2.24, "beyond": 0.44}, "included_correction_for_periodic_images_eV": 0.16, "near_atoms_angstrom": {"O60": [0.06, 0.12, 0.04], "Zr23": [-1.8, 0.24, -0.82], "Zr32": [0.66, -1.01, 1.79], "Hf27": [1.73, 1.23, -0.52], "O79": [2.45, -0.52, 0.77], "O84": [-0.52, 0.54, -2.51], "O85": [-0.99, -2.08, 1.31], "O56": [-1.38, -1.7, -1.62], "O99": [-0.61, 0.32, 2.65], "O62": [2.05, -0.38, -1.83], "O80": [-2.13, 1.72, 0.78], "O82": [1.21, 2.23, 1.3], "O69": [1.26, -2.8, 0.53], "O53": [0.63, 2.7, -1.42], "Hf38": [-0.62, 2.34, 2.2], "Hf28": [-0.56, -3.23, -0.47], "O63": [-3.28, -0.57, 0.42], "O286": [-0.81, 3.84, 0.7], "Hf39": [-2.9, -2.31, 1.95], "O55": [-2.53, -3.36, 0.06], "Hf29": [-2.78, 3.57, -0.41], "O115": [-2.51, 1.82, 3.46], "O130": [0.76, 2.68, 3.83], "Zr22": [0.42, 4.74, -0.81], "O78": [-1.31, 4.2, -2.13], "O76": [-0.01, -4.99, 0.82], "O57": [2.24, 4.64, 0.11], "O61": [-0.24, -4.84, -1.84], "O107": [-1.28, 4.09, 3.36], "O90": [-3.36, 4.23, 1.52], "O83": [1.65, 4.92, -2.6], "O96": [-2.88, -4.35, 2.61], "O114": [-0.27, -4.87, 3.52], "Zr33": [-1.64, 5.55, 1.82], "O70": [-2.31, 5.62, -0.13], "Zr24": [-3.96, -4.56, -0.79]}}, "change of HSE06's formation energy in a cell of twice the area, eV": -0.09, "higher_forms_without_the_electronic_search": {"r²SCAN": [{"eV_higher": 0.03, "net_spin_moment_mu_B": 0, "new_bonds_angstrom": {"Zr22–O82": 2.19, "Hf27–O286": 2.08, "Zr32–O286": 2.13, "Hf38–O286": 2.03}, "broken_bonds_angstrom": {"Hf27–O82": 2.85, "Hf38–O70": 2.91}}, {"eV_higher": 0.09, "net_spin_moment_mu_B": 0, "new_bonds_angstrom": {"Zr22–O286": 2.23, "Hf27–O286": 2.33, "Zr31–O286": 2.07, "Zr32–O82": 2.09, "Hf38–O286": 2.08, "Hf39–O99": 2.27}, "broken_bonds_angstrom": {"Zr31–O82": 3.46, "Hf38–O99": 3.07}}, {"eV_higher": 0.13, "net_spin_moment_mu_B": 0, "new_bonds_angstrom": {"Zr23–O286": 2.11, "Hf27–O286": 2.04, "Hf28–O60": 2.1, "Zr32–O286": 2.69, "Hf38–O286": 2.15}, "broken_bonds_angstrom": {"Hf27–O60": 3.15}}, {"eV_higher": 0.48, "net_spin_moment_mu_B": 0, "new_bonds_angstrom": {"Zr11–O53": 2.23, "Hf18–O286": 2.12, "Zr23–O286": 2.09, "Hf27–O286": 2.05, "Hf28–O60": 2.32}, "broken_bonds_angstrom": {"Hf27–O60": 3.03}}]}}], "charges_tried_and_not_held": {"HSE06": {"+1": "the charge or a change of bonds went elsewhere in the stack"}, "r²SCAN": {"+1": "a hole lay in the stack's own filled states, wholly or in part"}}, "agreement_of_the_functionals": {"formation_energies_of_one_sign": "3 of 3"}, "run_times": ["r²SCAN relaxation in our DFT code (285 atoms): 179 s on 16 vCPUs (AMD EPYC).", "search of the defect's forms with the learned potential PET-MAD, 2 runs (286 atoms): 410 to 469 s each on 16 vCPUs (AMD EPYC).", "r²SCAN single point with a search for lower states in our DFT code (285 atoms): 318 s on 16 vCPUs (AMD EPYC).", "r²SCAN rough single points on the proposed forms in our DFT code, 8 runs (286 atoms): 211 to 300 s each on 16 vCPUs (AMD EPYC 9755, Intel Xeon 6975P-C).", "r²SCAN relaxation in our DFT code, 33 runs (285 to 286 atoms): 12 to 32 s each on one H100.", "relaxations with a learned potential, and not DFT, 6 runs (286 atoms): 10 to 31 s each on one shared H100.", "r²SCAN single point with a search for lower states in our DFT code, 5 runs (286 atoms): 16 to 17 s each on one H100.", "HSE06 relaxation in our DFT code (285 atoms): 685 s on 16 vCPUs (AMD EPYC).", "HSE06 single point with a search for lower states in our DFT code (285 atoms): 51 s on one H200.", "HSE06 relaxation in our DFT code, 12 runs (286 to 571 atoms): 19 to 149 s each on one H100.", "HSE06 single point with a search for lower states in our DFT code, 5 runs (286 atoms): 52 to 140 s each on one H100.", "HISS single point with a search for lower states in our DFT code, 3 runs (286 atoms): 65 to 70 s each on one H100.", "HISS single point with a search for lower states in our DFT code (285 atoms): 72 s on one H200.", "TASK single point with a search for lower states in our DFT code, 3 runs (286 atoms): 17 to 18 s each on one H100.", "TASK single point with a search for lower states in our DFT code (285 atoms): 287 s on 16 vCPUs (AMD EPYC)."]}